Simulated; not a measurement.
{"formula": "C8H8Cl4N4Pt", "space_group": "Cmce", "property": "band gap", "method": {"name": "HSE06, without phonons or spin–orbit coupling, but for the values that name the coupling", "program": "dft", "known_error": ""}, "notes": ["If this gap lies between the filled and the empty d levels of Pt, excitations within that shell can absorb light far below it.", "HSE06's band edges were sought on its k-mesh, at points where the ground state's bands lie at or near their edges, and where its own levels pointed to a narrower gap. So a place that symmetry doesn't fix is usually taken from those bands, and is only rough.", "The change that spin–orbit coupling makes to the gap is from HSE06 made self-consistent with it.", "Coordinates of k are in the reciprocal axes of the conventional cell."], "values": {"band_gap_eV": 3.49, "gap_type": "direct", "valence_top_at": "near k = (0.44, 0.05, 0.04)", "conduction_bottom_at": "near k = (0.44, 0.05, 0.04)", "least_direct_gap_eV": 3.49, "band_gap_with_spin_orbit_eV": 3.46, "gap_type_with_spin_orbit": "indirect, but nearly direct", "least_direct_gap_with_spin_orbit_eV": 3.48}, "structure": {"cell": {"a": 7.085, "b": 14.364, "c": 11.893}, "sites": [["Pt", "4a", 0, 0, 0], ["C", "8f", 0, 0.0508, 0.7614], ["C", "8f", 0, 0.1085, 0.6679], ["C", "8f", 0, 0.1806, 0.8763], ["C", "8f", 0, 0.2358, 0.7803], ["N", "8f", 0, 0.0877, 0.8647], ["N", "8f", 0, 0.2009, 0.6767], ["H", "8f", 0, 0.0239, 0.2459], ["H", "8f", 0, 0.0781, 0.5846], ["H", "8f", 0, 0.189, 0.2884], ["H", "8f", 0, 0.2092, 0.9606], ["Cl", "16g", 0.2326, 0.091, 0.084]], "relaxed_in": "r²SCAN+rVV10", "starting_structure": "a measured one from the Crystallography Open Database"}, "ground_state": {"method": "r²SCAN+rVV10", "program": "dft", "energy_above_hull_meV_per_atom": 268, "band_gap_eV": 2.37, "band_gap_with_spin_orbit_eV": 2.34, "magnetic_order": "none"}, "run_times": {"this_property": ["HSE06 single point with band energies (50 atoms, 24 k-points, bands at 6 k-points): 69 s on 32 vCPUs (Intel Xeon).", "HSE06 single point with band energies (50 atoms, 12 k-points, bands at 3 k-points): 38 s on 16 vCPUs (Intel Xeon).", "HSE06+SOC single point with band energies (50 atoms, 12 k-points, bands at 3 k-points): 2.6 min on 32 vCPUs (Intel Xeon).", "Together these used 2.2 vCPU-hours."]}}